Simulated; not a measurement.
{"formula": "Ga4Sb3As", "space_group": "P-43m", "property": "point defect", "of": {"defect": "interstitial As"}, "method": {"name": "HSE06 supercell at one k-point, with the atoms held where r²SCAN+rVV10 left them after a search in PBEsol, and corrected for its size", "program": "VASP 6.6.1, with our DFT code for the band gap and the permittivities, and pydefect 0.10.1 for the correction", "known_error": "This sort of defect wasn't checked systematically, but donors' levels deeper than 0.1 eV were 0.3 eV from measured ones on average, and anion vacancies' 0.5 eV."}, "notes": ["Charges from +3 to −3 were calculated, in a supercell of 48 atoms whose images lie 10.4 Å apart. There, at one mean-value k-point, away from Γ, VASP relaxed 24 defect structures with PBEsol, and then, with r²SCAN+rVV10, the best at each charge that the defect held. A relaxation stops, often at its first step in the second functional, once it is predicted to gain under 4 meV more in the first or 8 meV in the second, and that gain is counted. One that runs out of steps may have up to 50 meV left. The size correction (after Kumagai and Oba) uses a static permittivity of 14.5, from our DFT code's perturbation theory with r²SCAN. That functional gives this crystal a direct gap of only 0.37 eV, so the permittivity is a rough one, from a coarse k-mesh that avoids the points of high symmetry.", "Only its likeliest places were calculated, so a lower one may have been missed. Only the nearest neighbours are listed, so longer bonds may be left out.", "The remaining notes are on the crystal's structure and ground state.", "With spin–orbit coupling a gap in r²SCAN+rVV10 is usually too narrow, so it needn't be nearer the real one than the gap without."], "caution": "Some of these results are doubtful; see the notes after them.", "values": {"host_band_gap_eV": 0.47, "stable_charges": [1, -1], "further_charges_may_be_stable": true, "transition_levels": [{"charges": "+1/-1", "above_valence_band_eV": 0.37, "below_conduction_band_eV": 0.1}]}, "structure": {"cell": {"a": 5.993}, "sites": [["Ga", "4e", 0.241, 0.241, 0.241], ["Sb", "3c", 0, 0.5, 0.5], ["As", "1a", 0, 0, 0]], "relaxed_in": "r²SCAN+rVV10", "starting_structure": "an ordered model of a disordered alloy, made by putting other elements into a structure from the Materials Project or the Crystallography Open Database and relaxing it with the learned potential PET-OMat"}, "ground_state": {"method": "r²SCAN+rVV10", "program": "our DFT code", "energy_above_hull_meV_per_atom": 24, "magnetic_order": "none"}, "notes_on_the_results": {"notes": ["VASP then ran HSE06 on four of the defect's structures and on the perfect cell, with the atoms held. Those are the states that were stable in r²SCAN or might become so, and the hybrid hasn't tested any other charge. The valence-band top is the perfect cell's highest level, moved by r²SCAN's step from its k-point to the true top, and the gap of 0.5 eV is HSE06's by our DFT code. Spin–orbit coupling is left out, and may narrow that gap by up to a few tenths of an eV.", "As the Fermi level rises through the gap, the defect's charge goes from +1 to −1. (+1/−1) lies 0.37 eV above the valence-band top and 0.10 eV below the conduction-band bottom. It takes more than one electron at once, but there the charge 0 lies 0.03 eV higher, so near that a negative U isn't shown.", "Counting from the valence-band top, the study from r²SCAN+rVV10's energies, in the same gap, has (+1/0) at 0.20 eV; (0/−1) at 0.21 eV.", "At a charge of −1, it has 1 As at 2.39 Å and 2 Ga at 2.41 Å, and one As atom has moved 1.3 Å away from it. At a charge of +1, it has 1 Ga at 2.36 Å and 2 Sb at 2.59 Å, and one Ga atom has moved 0.8 Å away from it.", "The level (+1/−1) lies so near the conduction-band bottom that the charge −1 may not be stable.", "The remaining notes are on the crystal's structure and ground state.", "In r²SCAN+rVV10, a gap as narrow as this crystal's is often half the real one, or less."]}, "run_times": {"this_property": ["Our DFT code, r²SCAN single point, 2 runs (8 atoms): 6 s (54 k-points) and 9 s (256 k-points) on 4 vCPUs (AMD EPYC).", "Our DFT code, r²SCAN single point with band energies, 4 runs (8 atoms): from 7 s (108 k-points, bands at 3 k-points) to 15 s (108 k-points, bands at 51 k-points) on 4 vCPUs (AMD EPYC), summing to 39 s.", "Our DFT code, HSE06 single point with band energies, 2 runs (8 atoms, 5×5×5 k-mesh): 58 s (bands at 3 k-points) and 59 s (bands at 1 k-point) on 16 vCPUs (AMD EPYC).", "Our DFT code, r²SCAN DFPT permittivity and Born charges with their ground state (8 atoms, 54 k-points): 1.9 min on 4 vCPUs (AMD EPYC).", "Our DFT code, r²SCAN DFPT Γ-point phonons with their ground state (8 atoms, 54 k-points): 10 min on 4 vCPUs (AMD EPYC).", "pydefect, finite-size charge corrections, 30 runs: 2 to 3 s each on 4 vCPUs, summing to 63 s.", "Its runs, timed or not, include those on the perfect crystal, and the semilocal search for the defect's structures."]}}